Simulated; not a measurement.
{"formula": "TeCl4", "space_group": "C2/c", "property": "relaxed structure and ground state", "method": {"name": "r²SCAN0", "program": "dft", "in_general": "The crystal is relaxed with density functional theory in a plane-wave PAW code, using r²SCAN0, a hybrid of r²SCAN with a quarter of exact exchange, with spin. DFT starts from a learned potential's guess (PET-MAD or PET-OMat) where that lies near the starting structure, and from the starting structure too where the guess goes far. A few collinear magnetic orders are tried wherever a moment survives, and the relaxation keeps the starting symmetry unless such an order lowers it. All this is at 0 K, for perfectly ordered crystals, without zero-point energy, spin–orbit coupling, a Hubbard U or long-range dispersion forces. Here r²SCAN relaxes each crystal first and searches its magnetic orders. r²SCAN0 then relaxes it again on a coarser k-mesh, and its energy is corrected to the usual mesh by the change that r²SCAN shows between the two. In HSE06, where we tested it, that leaves an error of about 2 meV per atom in an insulator, and up to 20 in a metal. Where both functionals give a crystal no moments and a gap of over 0.15 eV, and r²SCAN shows that the coarser mesh displaces its structure, that is corrected in the same way.", "caveats": ["Here k is in the reciprocal axes of the conventional cell. r²SCAN0 is meant for wide gaps. In our tests, those that it put under 5 eV were 0.8 eV too wide on average."]}, "values": {"volume_Å3_per_atom": 32.27, "density_g_per_cm3": 2.77, "formation_energy_eV_per_atom": -0.682, "band_gap_eV": 4.91, "least_direct_gap_eV": 4.96, "magnetic_order": "none"}, "structure": {"cell": {"a": 17.378, "b": 10.648, "c": 15.639, "beta": 116.87}, "sites": [["Te", "8f", 0.0016, 0.2337, 0.3889], ["Te", "8f", 0.1393, 0.4795, 0.8182], ["Cl", "8f", 0.0003, 0.4914, 0.8765], ["Cl", "8f", 0.0012, 0.0162, 0.3778], ["Cl", "8f", 0.1068, 0.2413, 0.0639], ["Cl", "8f", 0.1127, 0.2414, 0.543], ["Cl", "8f", 0.1298, 0.2461, 0.3147], ["Cl", "8f", 0.1307, 0.2615, 0.8112], ["Cl", "8f", 0.2389, 0.491, 0.7581], ["Cl", "8f", 0.2414, 0.4835, 0.978]], "relaxed_in": "r²SCAN0", "starting_structure": "a measured one from the Crystallography Open Database", "before_relaxation": {"space_group": "C2/c", "cell": {"a": 17.076, "b": 10.404, "c": 15.252, "beta": 116.82}, "sites": [["Te", "8f", 0.0026, 0.233, 0.3911], ["Te", "8f", 0.1421, 0.4726, 0.819], ["Cl", "8f", 0.0004, 0.4872, 0.8784], ["Cl", "8f", 0.0009, 0.0115, 0.3774], ["Cl", "8f", 0.1064, 0.2408, 0.0585], ["Cl", "8f", 0.1166, 0.2384, 0.5472], ["Cl", "8f", 0.1334, 0.2482, 0.3156], ["Cl", "8f", 0.1339, 0.2503, 0.8107], ["Cl", "8f", 0.2426, 0.4855, 0.7566], ["Cl", "8f", 0.2451, 0.4745, 0.9826]]}}, "measured": ["Measured at an unlisted temperature: a = 17.076 Å, b = 10.404 Å, c = 15.252 Å and β = 116.82° (Buss and Krebs, Inorganic Chemistry 10, 2795, 1971; COD 4344202). The relaxed volume is 6.8% larger. In the measured cell, the relaxed fractional coordinates put every atom within 0.13 Å of its measured place."], "notes_on_the_results": {"notes": ["Relaxed TeCl₄: space group C2/c, 40 atoms in the primitive cell, 32.27 Å³ per atom, 2.77 g/cm³", "Neighbours: Te1 and Te2 have 6 Cl (3 at 2.31 to 2.33 and 3 at 2.92 to 2.97 Å) [TeCl₃ trigonal pyramid]. Cl1 and Cl5 have 3 Te at 2.92 to 2.97 Å. Cl2, Cl3, Cl4, Cl6, Cl7 and Cl8 have 1 Te at 2.31 to 2.33 Å.", "The strongest bonds, judged by their lengths, form separate Te₄Cl₁₆ groups, and the shortest contact between those is Cl–Cl at 3.77 Å.", "Formation energy: −0.682 eV per atom, from trigonal Te (space group P3_121) and Cl₂ molecules.", "Magnetism: no moments.", "r²SCAN had relaxed the crystal to 32.04 Å³ per atom.", "Band gap (r²SCAN0): 4.91 eV, indirect, from a point near k = (0.67, 0, −0.33) to the zone-boundary point k = (0.5, 0.5, 0). The least direct gap is 4.96 eV, at the zone-boundary point k = (0.5, 0.5, 0). On this structure r²SCAN's gap is 3.41 eV, and its least direct gap is 3.47 eV. Here k is in the reciprocal axes of the conventional cell. r²SCAN0 is meant for wide gaps. In our tests, those that it put under 5 eV were 0.8 eV too wide on average."]}, "run_times": {"this_calculation": ["The learned potential PET-MAD, first guess at the structure, which DFT may not use (40 atoms): 17 s on 4 vCPUs (AMD EPYC).", "r²SCAN single point, 2 runs (40 atoms): 15 s (15 k-points, spin-polarised) and 32 s (45 k-points) on 16 vCPUs.", "r²SCAN single point (40 atoms, 3 k-points): 9 s on 4 vCPUs (AMD EPYC).", "r²SCAN relaxation, 2 runs (40 atoms): 17 s (45 k-points, 2 steps) and 34 s (15 k-points, 9 steps) on 16 vCPUs (AMD EPYC).", "r²SCAN0 relaxation (40 atoms, 3 k-points, 7 steps): 72 s on 32 vCPUs (AMD EPYC).", "r²SCAN single point with band energies, 3 runs (40 atoms, 15 k-points): from 14 s (bands at 15 k-points) to 69 s (bands at 36 k-points) on 16 vCPUs, summing to 1.7 min.", "r²SCAN0 single point with band energies (40 atoms, 4 k-points, bands at 2 k-points): 42 s on 32 vCPUs (AMD EPYC).", "Together these used 1.9 vCPU-hours."]}}